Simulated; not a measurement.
{"formula": "C14H14CuIN2O2", "space_group": "Pc", "property": "Bader charges", "method": {"name": "r²SCAN+rVV10, with Bader's analysis of the density", "program": "our DFT code", "known_error": "In our tests on over 100 crystals, our DFT code's and VASP's mean charges of an element differed by 0.01 e in the median, and by about 0.3 e at most, in perchlorates, where our DFT code's match a calculation with all the electrons."}, "notes": ["Sites are numbered by element in the order of the structure's list, and are given only where an element's atoms differ by 0.05 e or more.", "A Bader charge is not an oxidation state: in a salt it's usually smaller, and in an alloy it also counts how the atoms share the space.", "Our own script averages the atoms' charges, and gives any maximum of the density on a bond between two like atoms of a non-metal or metalloid to those atoms.", "The values leave out spin–orbit coupling.", "The remaining notes are on the crystal's structure and ground state.", "r²SCAN binds monovalent Cu in halides too weakly against divalent Cu and the metal, by 0.3 to 0.5 eV for each Cu atom in our tests against measurement. So it makes the real CuCl, CuBr and CuI unstable, and halides with less Cu too stable.", "r²SCAN+rVV10 puts Cu's and Ag's filled d levels too high, so such a compound's gap is typically 0.6 to 1.1 eV too narrow, and can close."], "structure": {"cell": {"a": 12.209, "b": 4.103, "c": 14.932, "beta": 107.27}, "sites": [["N", "2a", -0.0001, 0.0294, -0.0014], ["N", "2a", 0.2717, 0.024, 0.5642], ["H", "2a", 0.0788, 0.2641, 0.6122], ["H", "2a", 0.1921, 0.2718, 0.1384], ["H", "2a", 0.328, 0.1622, 0.292], ["H", "2a", 0.3665, 0.321, 0.504], ["H", "2a", 0.4076, 0.1652, 0.914], ["H", "2a", 0.5148, 0.1323, 0.423], ["H", "2a", 0.5205, 0.4302, 0.6534], ["H", "2a", 0.5543, 0.2542, 0.9763], ["H", "2a", 0.7133, 0.264, 0.2712], ["H", "2a", 0.7554, 0.1187, 0.7366], ["H", "2a", 0.7545, 0.451, 0.9676], ["H", "2a", 0.8612, 0.1791, 0.2832], ["H", "2a", 0.9059, 0.3257, 0.8917], ["H", "2a", 0.9438, 0.1449, 0.7], ["Cu", "2a", 0.1355, 0.0007, 0.4505], ["C", "2a", 0.0068, 0.103, 0.5824], ["C", "2a", 0.2648, 0.1128, 0.1441], ["C", "2a", 0.3428, 0.0522, 0.2307], ["C", "2a", 0.3639, 0.2126, 0.5695], ["C", "2a", 0.4359, 0.1507, 0.7361], ["C", "2a", 0.4479, 0.2772, 0.6527], ["C", "2a", 0.4972, 0.1296, 0.9161], ["C", "2a", 0.5173, 0.2518, 0.8276], ["C", "2a", 0.7555, 0.2725, 0.1428], ["C", "2a", 0.7723, 0.1436, 0.2399], ["C", "2a", 0.8259, 0.294, 0.002], ["C", "2a", 0.8373, 0.1695, 0.0914], ["C", "2a", 0.9087, 0.2215, 0.9591], ["C", "2a", 0.9294, 0.0366, 0.6313], ["O", "2a", 0.5955, 0.4394, 0.8292], ["O", "2a", 0.6788, 0.4652, 0.1063], ["I", "2a", 0.1358, 0.4997, 0.8426]], "relaxed_in": "r²SCAN+rVV10", "starting_structure": "a measured one from the Crystallography Open Database"}, "values": {"mean_charges_e": {"N": -1.31, "H": 0.08, "Cu": 0.6, "C": 0.27, "O": -1.19, "I": -0.53}, "charges_of_unlike_sites_e": {"H1": 0.07, "H2": 0.07, "H3": 0.09, "H4": 0.08, "H5": 0.05, "H6": 0.07, "H7": 0.14, "H8": 0.09, "H9": 0.1, "H10": 0.07, "H11": 0.13, "H12": 0.04, "H13": 0.08, "H14": 0.09, "C1": 0.52, "C2": 0.52, "C3": -0.03, "C4": 0.51, "C5": -0.03, "C6": -0.02, "C7": -0.09, "C8": 1.02, "C9": 1.02, "C10": -0.09, "C11": -0.02, "C12": -0.03, "C13": 0.51, "C14": -0.03}, "mean_basin_volumes_Å3": {"N": 13.4, "H": 6.3, "Cu": 14.9, "C": 10.0, "O": 18.4, "I": 46.4}}, "ground_state": {"method": "r²SCAN+rVV10", "program": "our DFT code", "energy_above_hull_meV_per_atom": 211, "magnetic_order": "none"}, "notes_on_the_results": {"notes": ["The remaining notes are on the crystal's structure and ground state.", "Its volume ends 6% smaller than in the measured structure from which it began. The calculation leaves out thermal and zero-point expansion."]}, "run_times": {"this_property": ["Our DFT code, r²SCAN+rVV10 single point with Bader charges (68 atoms, 60 k-points): 65 s on 16 vCPUs (AMD EPYC)."]}}